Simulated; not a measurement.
{"formula": "La3InO6", "space_group": "Cmc2_1", "property": "surface energy and band edges", "of": {"face": "(0 1 0)", "termination": "2 O, with O at 0.54 Å and In at 0.92 Å beneath it as cut"}, "method": {"name": "r²SCAN on a slab, with HSE06 for the band edges that are marked so", "program": "dft", "known_error": "In our tests on ten faces, ionisation energies were on average 0.4 eV off in HSE06 and 0.8 in r²SCAN, and up to 1.1 and 1.7 too low (MgO), and seven faces' affinities 0.3 and 0.4 eV off on average, and up to 0.9 and 1.2; the surface energy is untested."}, "notes": ["The band edges are the crystal's own, and leave out the face's states in the gap.", "The cut isn't flat, but goes round some atoms.", "The cut breaks 18.1 La–O (2.41 to 2.61 Å) bonds per nm², for the two new faces together.", "The slab is bare and stoichiometric. A learned potential (PET-OMat) chose its cut and starting positions, from which r²SCAN relaxed it, with its middle held. A reconstruction may have been missed.", "The remaining notes are on the crystal's structure and ground state.", "The gap in r²SCAN is typically 20 to 30% too narrow, by our tests."], "structure": {"cell": {"a": 9.466, "b": 11.902, "c": 5.842}, "sites": [["La", "4a", 0, 0.1034, 0], ["La", "8b", 0.1958, 0.3934, 0.0432], ["In", "4a", 0, 0.314, 0.5678], ["O", "4a", 0, 0.2823, 0.2256], ["O", "4a", 0, 0.4681, 0.734], ["O", "8b", 0.1594, 0.0135, 0.2732], ["O", "8b", 0.1595, 0.2365, 0.7569]], "relaxed_in": "r²SCAN", "starting_structure": "a calculated one from the Alexandria database", "slab": {"atoms": 60, "thickness_A": 17.9, "surface_cell": {"a": 5.84, "b": 9.47, "gamma": 90.0}}}, "values": {"surface_energy_J_per_m2": 1.29, "ionisation_energy_eV": 6.24, "electron_affinity_eV": 2.95, "ionisation_energy_hse06_eV": 6.9, "electron_affinity_hse06_eV": 2.62, "gap_at_face_eV": 2.83, "filled_surface_states_above_valence_top_eV": 0.46, "tensile_surface_stress_averaged_over_directions_N_per_m": 1.4, "outer_atoms_move_out_from_slab_middle_A": {"O": -0.68}}, "ground_state": {"method": "r²SCAN", "program": "dft", "energy_above_hull_meV_per_atom": 29, "magnetic_order": "none"}, "notes_on_the_results": {"notes": ["Another cut of this face gives 1.38 J/m²."]}, "run_times": {"this_property": ["The learned potential PET-OMat, first guess at the structure, which DFT may not use (20 atoms): 11 s on 4 vCPUs (AMD EPYC).", "The learned potential PET-OMat, screening and relaxations of candidate slabs, 3 runs (at most 128 atoms): from 1.9 min (1 face) to 13 min (13 faces) on 16 vCPUs, summing to 17 min.", "r²SCAN relaxation in a fixed cell (40 atoms, 9 k-points, cell with vacuum, 6 steps): 4 s on one H100 GPU.", "r²SCAN relaxation in a fixed cell, 7 runs (cell with vacuum): from 27 s (40 atoms, 6 k-points, 6 steps) to 2.1 min (100 atoms, 6 k-points, 7 steps) on 16 vCPUs (AMD EPYC), summing to 6.7 min.", "r²SCAN single point, 7 runs: from 13 s (20 atoms, 48 k-points) to 64 s (40 atoms, 12 k-points, cell with vacuum) on 4 vCPUs, summing to 4.5 min.", "r²SCAN single point, 8 runs (cell with vacuum): from 23 s (40 atoms, 12 k-points) to 89 s (100 atoms, 8 k-points) on 16 vCPUs (AMD EPYC), summing to 5.8 min.", "r²SCAN single point with band energies, 4 runs (cell with vacuum): from 94 s (60 atoms, 12 k-points, bands at 18 k-points) to 4.3 min (100 atoms, 8 k-points, bands at 18 k-points) on 16 vCPUs (AMD EPYC), summing to 9.5 min.", "r²SCAN single point with band energies, 2 runs (20 atoms, bands at 1 k-point): 14 s (16 k-points) and 22 s (36 k-points) on 4 vCPUs (AMD EPYC).", "HSE06 single point with band energies (20 atoms, 16 k-points, bands at 2 k-points): 40 s on 16 vCPUs (AMD EPYC).", "HSE06 single point, 4 runs (6 k-points, cell with vacuum): from 15 min (40 atoms) to 93 min (60 atoms) on 16 vCPUs (AMD EPYC), summing to 2.4 h.", "Together these used 49 vCPU-hours and 4 s of an H100.", "These runs were for 4 cuts of its faces together."]}}